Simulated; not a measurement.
{"series": "The size of Re on a site of Ni in metals", "what_changes": "the host", "about": "These values are gathered from the members' own records, and the series may have further members that aren't given here. A pair of members is compared in the methods that have both. The methods disagree on it if two put it in opposite orders, each by more than any stated margin, and it's otherwise too close to tell if one is within that margin. Signs are counted likewise. A percentage is null where the mean size is within the margin. Agreement between methods doesn't show that they're right.", "quantities": [{"quantity": "the relaxation volume, in Å³", "methods_and_checks": ["Plane-wave PAW DFT, from supercells' stresses, with each method on its own lattice. On about 4×4×4 k-points the main method (PBEsol, or RPBE in Fe, Co and Ni) missed 63 measured volumes of solutes and vacancies in elemental metals by just over 25% of their mean size on average, with every clear sign right, which narrowly fails a mark that was set beforehand. It was worst in iron and for both vacancies that were checked, whose contractions came out about twice the measured ones. No compound was checked. The series' departures from straight lines depend on the k-mesh, and are unsure."], "members": [{"member": "B2 NiAl", "PBEsol": 6.1, "r²SCAN": 6.2, "RPBE": 6.0}, {"member": "fluorite-type NiSi2", "PBEsol": 4.8, "r²SCAN": 5.4, "RPBE": 4.4}], "agreement": {"margin": 0.7, "all methods": {"on_each_member's_sign": {"agree": 2, "disagree": 0}, "on_each_pair's_order": {"agree": 1, "disagree": 0}}, "r²SCAN against PBEsol": {"on_each_member's_sign": {"agree": 2, "disagree": 0}, "on_each_pair's_order": {"agree": 1, "disagree": 0}, "mean_difference": 0.35, "mean_absolute_difference_as_percent_of_the_mean_size": 6.4, "mean_absolute_difference_in_changes_between_members_as_percent_of_their_mean_size": 38.5}, "RPBE against PBEsol": {"on_each_member's_sign": {"agree": 2, "disagree": 0}, "on_each_pair's_order": {"agree": 1, "disagree": 0}, "mean_difference": -0.25, "mean_absolute_difference_as_percent_of_the_mean_size": 4.6, "mean_absolute_difference_in_changes_between_members_as_percent_of_their_mean_size": 23.1}}}]}